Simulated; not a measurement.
{"formula": "La2GaAlO6", "space_group": "C2/m", "property": "elastic stiffness", "method": {"name": "r²SCAN, from the stresses under small strains with the atoms relaxed, at 0 K", "program": "dft", "known_error": "In our tests of r²SCAN on semiconductors and insulators without moments, the bulk modulus was typically 6% from the measured one (167 crystals), and the shear modulus 4%, mostly too high (57)."}, "notes": ["The remaining notes are on the crystal's structure and ground state.", "The gap in r²SCAN is typically 20 to 30% too narrow, by our tests."], "caution": "Some of these results are doubtful; see the notes after them.", "structure": {"cell": {"a": 9.402, "b": 5.424, "c": 5.46, "beta": 125.44}, "sites": [["La", "4i", 0.2499, 0, 0.747], ["Ga", "2a", 0, 0, 0], ["Al", "2d", 0, 0.5, 0.5], ["O", "4i", 0.2546, 0, 0.1967], ["O", "8j", 0.0304, 0.2542, 0.2853]], "relaxed_in": "r²SCAN", "starting_structure": "a calculated one from the Alexandria database"}, "values": {"bulk_modulus_GPa": null, "shear_modulus_GPa": null, "young_modulus_GPa": null, "poisson_ratio": null, "elastically_stable": null, "elastic_constants_GPa": null, "density_g_per_cm3": 6.89}, "ground_state": {"method": "r²SCAN", "program": "dft", "energy_above_hull_meV_per_atom": 4, "magnetic_order": "none"}, "notes_on_the_results": {"notes": ["A strain of about 1% moves atoms by up to 0.19 Å, too far for the stresses to be taken as linear in it, so there are no reliable elastic constants. The crystal is very soft along that motion, or unstable. Atoms of the site O2, counting that element's sites in the structure's order, move furthest, one of them roughly along [01−1], under the strain ε₂ = −1%, ε₄ = −0.9%, ε₆ = −1.2% (x along a and y in the plane of a and b).", "A linear fit to the stresses all the same gives, in GPa, C₁₁ = 356, C₁₂ = 116, C₁₃ = 113, C₂₂ = 358, C₂₃ = 102, C₃₃ = 368, C₄₄ = 72.2, C₅₅ = 103, C₆₆ = 64.1, C₁₅ = −23.9, C₂₅ = 19.7, C₃₅ = −6.8, C₄₆ = −2.3 (atoms relaxed under strains of about 1%, x along a and y in the plane of a and b). Hill's mean of those gives a bulk modulus of 194 GPa and a shear modulus of 93.6 GPa. These numbers may be far off, and don't count as results.", "The remaining notes are on the crystal's structure and ground state.", "The crystal's relaxation began in space group P2_1/c with 20 atoms in the primitive cell, and ended within 0.03 Å of the higher symmetry of space group C2/m."]}, "run_times": {"this_property": ["r²SCAN relaxation in a fixed cell for the elastic constants, 8 runs (10 atoms, 162 k-points): from 8 s (3 steps) to 33 s (7 steps) on 16 vCPUs (AMD EPYC), summing to 2.4 min."]}}